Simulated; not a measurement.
{"formula": "Pa2SeBr8", "space_group": "C2/m", "property": "orbital make-up of the electronic states", "method": {"name": "r²SCAN+rVV10, with Löwdin's projections of the states", "program": "our DFT code", "known_error": "In our tests on 61 crystals, our DFT code and VASP agreed within 0.05 eV on a centre and 1 point on a share nine times in ten, but another choice of orbitals often changes a share by 10 to 60% of itself, and typically moves a centre by 0.1 eV, or by 0.3 for an early metal's d and 0.7 for a metal's p."}, "notes": ["Our DFT code projects the states on free atoms' orbitals, made orthogonal by Löwdin's method, and our own script averages over energy, so counts and shares are approximate.", "A shell's centre is the mean energy of the middle 80% of its filled states, over all its element's atoms, and its marks are the means around their 10% and 90% points. Its count includes its share of the bonds, so a formally empty shell has one too.", "Energies are from the valence-band top, and states are counted down to −12 eV, or −17 for Pa 6d, Se 4p and Br 4p. A shell may have gaps between its marks, so its centre is a mean and needn't be a level. Weight in a distant band can pull a mark far out, and the centre too.", "In reality the 5f states of Pa are much changed by spin–orbit coupling and by correlation, which are left out, so their figures are only a rough guide.", "The shares of the highest filled and the lowest empty state are means over any states that are degenerate with them. Those within 0.3 eV can differ, since a flatter band nearby can outweigh that state.", "The rest of the states lies in shells that aren't named, such as most elements' outer s, or in no orbital, as between the atoms. Most metals' empty p shells aren't projected on, so their neighbours' counts and shares take in part of that weight.", "The d shell of Pa is wide enough to take in part of the neighbours' states, so its weight in the filled states can be too high.", "These states are calculated without spin–orbit coupling, which would split Br 4p and Se 4p.", "The remaining notes are on the crystal's structure and ground state.", "Few compounds of Pa have been made, so a missing competing phase is likelier than usual.", "Where empty 5f levels set the gap, that in r²SCAN+rVV10 can be far narrower than a hybrid functional's, and we haven't tested it against measurement.", "With spin–orbit coupling a gap in r²SCAN+rVV10 is usually too narrow, so it needn't be nearer the real one than the gap without."], "caution": "The crystal's structure or ground state is in some doubt; see the notes after the results.", "structure": {"cell": {"a": 14.133, "b": 8.848, "c": 7.645, "beta": 113.42}, "sites": [["Pa", "4i", 0.1936, 0, 0.0067], ["Se", "2a", 0, 0, 0], ["Br", "4i", 0.1288, 0, 0.6326], ["Br", "4i", 0.2955, 0, 0.3826], ["Br", "8j", 0.137, 0.3128, 1.0048]], "relaxed_in": "r²SCAN+rVV10", "starting_structure": "a calculated one from the Alexandria database"}, "values": {"filled_shells": {"Pa 6d": {"electrons_per_atom": 2.6, "centre_eV": null, "lower_mark_eV": null, "upper_mark_eV": -1.6}, "Pa 5f": {"electrons_per_atom": 1.7, "centre_eV": -1.6, "lower_mark_eV": -2.8, "upper_mark_eV": -0.3}, "Se 4p": {"electrons_per_atom": 4.2, "centre_eV": -1.16, "lower_mark_eV": -3.2, "upper_mark_eV": -0.2}, "Br 4p": {"electrons_per_atom": 5.1, "centre_eV": -2.26, "lower_mark_eV": -3.6, "upper_mark_eV": -1.2}}, "shares_within_0.3_eV_of_the_valence_band_top_percent": {"Se 4p": 52, "Br 4p": 20, "Pa 5f": 20, "Pa 6d": 6, "the rest": 3}, "shares_within_0.3_eV_of_the_conduction_band_bottom_percent": {"Pa 5f": 94, "Br 4p": 3, "Pa 6d": 2, "the rest": 1}, "shares_of_the_highest_filled_state_percent": {"Se 4p": 45, "Br 4p": 31, "Pa 6d": 12, "Pa 5f": 9, "the rest": 3}, "shares_of_the_lowest_empty_state_percent": {"Pa 5f": 93, "Br 4p": 4, "Pa 6d": 2, "the rest": 1}}, "ground_state": {"method": "r²SCAN+rVV10", "program": "our DFT code", "energy_above_hull_meV_per_atom": 63, "magnetic_order": "none"}, "notes_on_the_results": {"notes": ["Part of Pa 6d lies far down, among the s bands, which pull its lower mark down to −14.4 eV, and can pull its centre too, which comes out at −4.50 eV, so neither is given as a value.", "The remaining notes are on the crystal's structure and ground state.", "The crystal's relaxation moved far from the starting structure."]}, "run_times": {"this_property": ["Our DFT code, r²SCAN+rVV10 single point with density of states (11 atoms, 4×4×4 k-mesh, 8×8×8 k-mesh for the density of states): 50 s on 16 vCPUs (Intel Xeon)."]}}